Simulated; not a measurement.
{"subject": "A step of wet etching: the Si–C bond of Si(OH)₃–CH₃, attacked in water by HF₂⁻, with 4 further water molecules", "context": "The cluster is a free molecule that stands for one site of a low-k organosilicate, with no lattice to hold it. The etchant is met in buffered and dilute HF. Clusters and etchants are crossed systematically, so this needn't be a workable etch, and one step's rate isn't a film's etch rate.", "cluster_smiles": "O[Si:1](O)(O)[CH3:2]", "etchant_smiles": "[F-:3].F", "numbered_atoms": "1 is the centre, 2 leaves it, and 3 or an atom like it attacks. Protons on N, O, S and halogens are free to move, so the names are of the starting forms.", "total_charge": -1, "method": {"search": "A learned potential (OrbMol-v2), with a correction for the solvent that we fitted to DFT, searched at random for the complexes, intermediates and saddles, with protons passing directly or by way of the other molecules. It kept only paths on which the named etchant breaks the named bond, though a water may bind the centre too, and which leave the cluster's other bonds whole. So an attack by another of the molecules, on another bond or on a capping group may be faster. Most of that search ran on a quicker network that we taught to copy the potential, which then refined the lowest. All structures are closed shells, so no path by way of radicals, or of the solid's own electrons and holes, was searched.", "structures_and_vibrations": "B3LYP-D4 in PySCF, in a C-PCM continuum of water with SMD's radii (but at least 2 Å for metals), then converged the lowest candidates, followed each saddle downhill to both its ends by relaxations in short steps, and gave the vibrations, by differences of its forces. Its basis is def2-SVP on H to F, and def2-TZVP on heavier atoms without the main groups' f functions, with diffuse functions on N, chalcogens and halogens. Every structure, vibration and energy here is from DFT or beyond. ", "energies": "Final energies are single points by PySCF, in the def2-TZVPD basis with density fitting, in SMD's continuum of water at 25 °C, with SMD18's radii for Br and I and at least 2 Å for each metal. Elements past Kr have def2's scalar-relativistic core potentials, and there is no other relativity, no spin–orbit coupling and no counterpoise correction. The second continuum is C-PCM, with 1.2 times the van der Waals radii (1.32 Å for H, and at least 2.4 Å for metals) and no surface tensions. The values in a vacuum are on the same structures. There most ions with two or more negative charges don't bind their last electrons, which only the basis holds in. CCSD(T) is a composite estimate of its basis limit in a vacuum, with ωB97M-V's solvation energy added: Hartree–Fock in quadruple zeta, MP2's correlation extrapolated from triple and quadruple zeta (both by PySCF), and Psi4's DLPNO-CCSD(T) less its local MP2 in triple zeta, with its normal cut-offs, but for a tight one on pairs and looser ones on triples. The bases are jun-cc-pV(n+d)Z for H, B to F and Al to Cl, cc-pwCVnZ for the d block, and aug-cc-pwCVnZ less its highest diffuse shell for the heavier p block, with core potentials from Cu on. The d block's outer cores and the heavier p block's d shells are correlated, and other cores are frozen. On 14 small reactions of ours, the local approximation was 0.014 eV (0.6% of their mean size) from canonical CCSD(T) on average, and at most 0.04 eV (3%), and bound every complex a little too weakly.", "charges_and_bond_orders": "Charges, Wiberg's bond orders (both in intrinsic atomic orbitals) and frontier levels are ωB97M-V's in SMD. Atoms are numbered by their lines in that point's own structure, and angles are in degrees.", "free_energies": "A free energy adds to each method's energy the zero-point and thermal terms of a rigid rotor and harmonic oscillator, with Grimme's free-rotor entropy for soft modes, at 1 mol/L. Each state is the lowest arrangement that was found for it, with no symmetry number or entropy of conformers, so values are for one bond. Changes of conformer and of hydrogen bonds, the moves of protons away from an intermediate's centre or within the reactants' and products' complexes, and a metal's uptake of water are all taken to be fast.", "barriers_and_rates": "The barrier is the largest rise in free energy along the path, from the separate reactants, their complex, or any intermediate that is reached before that rise's top. B3LYP-D4, with estimated thermal terms, judges which minima off the path are so reached. But where such a minimum seemed deep enough to raise the barrier, and its way in lay within about 30 kJ/mol of that top, ωB97M-V at 25 °C settles it for all methods. Every method's barrier is along the path that is lowest by ωB97M-V, which needn't be its own lowest. Rates are Eyring's, with no tunnelling or recrossing. The continuum is that of pure water at 25 °C at every temperature, which is a rough stand-in for a hot or concentrated bath, and its own entropy is counted in the energy. Bringing molecules together costs a gas's entropy here, so a barrier from the separate reactants probably grows too fast with temperature, by roughly 15 kJ/mol in 100 K, and these rates give no reliable activation energy."}, "known_errors": "These calculations missed their check against measurements, in every method. On 31 measured rates of molecules in water, ωB97M-V's barriers are 13 kJ/mol (17%) off on average, which is over a hundredfold in rate. It orders 49 of 53 clearly different pairs of molecules' rates rightly, but its differences are about as far off as the measured ones are large. Against 19 etch rates of Si, Ge and their compounds, each taken as one site's barrier, it's 27 kJ/mol (30%) off, and orders only 16 of 21 clear pairs rightly, so it doesn't predict selectivities. Its 22 activation energies are 30 kJ/mol (51%) too low on average. No molecule tested an oxidation, fluoride's attack on Si, or any bond of Si or Ge but Si–O, and nothing tested HfO₂, ZrO₂, a low-k film or any III–V compound but AlN. In our own tests, three new searches in place of the one, with an earlier and less thorough way of following them up, moved 102 barriers by 4 kJ/mol (6%) on average, 13 of them by over 10, and by at most 26. Converging and vibrating the structures again in a triple-zeta basis on every atom moved 21 smaller cases' barriers by 1.2 kJ/mol (1.4%) on average, and by at most 4. The forces leave out the grid's response. Adding it, on a finer grid, moved 34 structures' free energies by 0.3 kJ/mol on average (0.4% of a typical barrier), and by at most 3.", "separate_reactants": {"about": "The zero of every level is the cluster alone at 1 mol/L, and the etchant together with its waters at 1 mol/L, each in the continuum. The etchant's waters are arranged as in a further search, for forms with fewer hydrogen bonds, whose softer vibrations lower the free energy. ", "cluster": {"centre": "Si2", "centre's_charge": 1.86, "centre's_neighbours": [{"atoms": "Si2–C1", "group": "CH₃, which leaves", "length_ang": 1.842, "bond_order": 0.79, "charge": -0.95}, {"atoms": "Si2–O3", "group": "OH", "length_ang": 1.65, "bond_order": 0.74, "charge": -0.92, "hydrogen_bonds_accepted": 0, "angle_from_the_leaving_atom": 114}, {"atoms": "Si2–O4", "group": "OH", "length_ang": 1.65, "bond_order": 0.74, "charge": -0.92, "hydrogen_bonds_accepted": 0, "angle_from_the_leaving_atom": 114}, {"atoms": "Si2–O5", "group": "OH", "length_ang": 1.651, "bond_order": 0.75, "charge": -0.92, "hydrogen_bonds_accepted": 0, "angle_from_the_leaving_atom": 106}], "highest_filled_eV": -11.13, "lowest_empty_eV": 0.699}, "etchant_with_its_waters": {"molecules": "HF₂⁻ + 4 H₂O", "highest_filled_eV": -11.241, "imaginary_modes_counted_as_real_per_cm": ["29i", "7i"]}}, "mechanism": "associative: the centre takes a new group, and the bond breaks afterwards", "lowest_path_found": [{"point": "the reactants' complex", "molecules": "SiCH₆O₃ + HF₂⁻ + 4 H₂O", "free_energy_at_25_C_kJ_per_mol": {"ωB97M-V": 18.6, "PBE0-D3(BJ)": 10.9, "r²SCAN-D4": 6.8, "LC-ωPBE-D3(BJ)": 22.7, "CCSD(T)": 24.9, "ωB97M-V in C-PCM": 8.3}, "energy_without_thermal_terms_by_ωB97M-V_kJ_per_mol": -60.7, "centre": "Si2", "centre's_charge": 1.83, "centre's_neighbours": [{"atoms": "Si2–C5", "group": "CH₃, which leaves", "length_ang": 1.844, "bond_order": 0.81, "charge": -0.94}, {"atoms": "Si2–O1", "group": "OH", "length_ang": 1.656, "bond_order": 0.73, "charge": -0.92, "hydrogen_bonds_accepted": 1, "angle_from_the_leaving_atom": 112}, {"atoms": "Si2–O3", "group": "OH", "length_ang": 1.647, "bond_order": 0.76, "charge": -0.94, "hydrogen_bonds_accepted": 0, "angle_from_the_leaving_atom": 108}, {"atoms": "Si2–O4", "group": "OH", "length_ang": 1.647, "bond_order": 0.76, "charge": -0.94, "hydrogen_bonds_accepted": 0, "angle_from_the_leaving_atom": 107}]}, {"point": "saddle 1", "what": "Between the two ends of its descents, Si2–F6 forms.", "unstable_mode_per_cm": "155i", "that_mode_mostly_changes": ["Si2–F6"], "free_energy_at_25_C_kJ_per_mol": {"ωB97M-V": 73.1, "PBE0-D3(BJ)": 74.9, "r²SCAN-D4": 65.4, "LC-ωPBE-D3(BJ)": 79.2, "CCSD(T)": 83.4, "ωB97M-V in C-PCM": 67.3}, "energy_without_thermal_terms_by_ωB97M-V_kJ_per_mol": -3.7, "centre": "Si2", "centre's_charge": 1.81, "centre's_neighbours": [{"atoms": "Si2–C5", "group": "CH₃, which leaves", "length_ang": 1.858, "bond_order": 0.78, "charge": -0.93}, {"atoms": "Si2–O1", "group": "OH", "length_ang": 1.658, "bond_order": 0.74, "charge": -0.93, "hydrogen_bonds_accepted": 0, "angle_from_the_leaving_atom": 119}, {"atoms": "Si2–O3", "group": "OH", "length_ang": 1.665, "bond_order": 0.73, "charge": -0.93, "hydrogen_bonds_accepted": 0, "angle_from_the_leaving_atom": 118}, {"atoms": "Si2–O4", "group": "OH", "length_ang": 1.703, "bond_order": 0.64, "charge": -0.9, "hydrogen_bonds_accepted": 1, "angle_from_the_leaving_atom": 100}, {"atoms": "Si2–F6", "group": "F", "length_ang": 2.308, "bond_order": 0.18, "charge": -0.72, "hydrogen_bonds_accepted": 1, "angle_from_the_leaving_atom": 83}]}, {"point": "intermediate 1", "what": "an adduct", "molecules": "SiCH₆O₃F⁻ + HF + 4 H₂O", "free_energy_at_25_C_kJ_per_mol": {"ωB97M-V": 54.8, "PBE0-D3(BJ)": 55.2, "r²SCAN-D4": 48.1, "LC-ωPBE-D3(BJ)": 59.9, "CCSD(T)": 59.5, "ωB97M-V in C-PCM": 44.1}, "energy_without_thermal_terms_by_ωB97M-V_kJ_per_mol": -25.0, "centre": "Si2", "centre's_charge": 1.82, "centre's_neighbours": [{"atoms": "Si2–C5", "group": "CH₃, which leaves", "length_ang": 1.875, "bond_order": 0.76, "charge": -0.93}, {"atoms": "Si2–O1", "group": "OH", "length_ang": 1.702, "bond_order": 0.67, "charge": -0.88, "hydrogen_bonds_accepted": 1, "angle_from_the_leaving_atom": 121}, {"atoms": "Si2–O3", "group": "OH", "length_ang": 1.812, "bond_order": 0.48, "charge": -0.82, "hydrogen_bonds_accepted": 2, "angle_from_the_leaving_atom": 92}, {"atoms": "Si2–O4", "group": "OH", "length_ang": 1.688, "bond_order": 0.7, "charge": -0.93, "hydrogen_bonds_accepted": 0, "angle_from_the_leaving_atom": 120}, {"atoms": "Si2–F6", "group": "F", "length_ang": 1.773, "bond_order": 0.45, "charge": -0.68, "hydrogen_bonds_accepted": 0, "angle_from_the_leaving_atom": 92}]}, {"point": "saddle 2", "what": "Between the two ends of its descents, Si2–C5 breaks and H18 moves from F7 to C5.", "unstable_mode_per_cm": "1019i", "that_mode_mostly_changes": ["C5–H18", "F7–H18"], "free_energy_at_25_C_kJ_per_mol": {"ωB97M-V": 161.1, "PBE0-D3(BJ)": 160.8, "r²SCAN-D4": 142.8, "LC-ωPBE-D3(BJ)": 172.5, "CCSD(T)": 171.0, "ωB97M-V in C-PCM": 156.4}, "energy_without_thermal_terms_by_ωB97M-V_kJ_per_mol": 81.3, "centre": "Si2", "centre's_charge": 1.87, "centre's_neighbours": [{"atoms": "Si2–C5", "group": "CH₃, which leaves", "length_ang": 2.218, "bond_order": 0.39, "charge": -0.95}, {"atoms": "Si2–O1", "group": "OH", "length_ang": 1.678, "bond_order": 0.69, "charge": -0.89, "hydrogen_bonds_accepted": 1, "angle_from_the_leaving_atom": 96}, {"atoms": "Si2–O3", "group": "OH", "length_ang": 1.675, "bond_order": 0.71, "charge": -0.92, "hydrogen_bonds_accepted": 0, "angle_from_the_leaving_atom": 82}, {"atoms": "Si2–O4", "group": "OH", "length_ang": 1.666, "bond_order": 0.71, "charge": -0.9, "hydrogen_bonds_accepted": 1, "angle_from_the_leaving_atom": 91}, {"atoms": "Si2–F6", "group": "F", "length_ang": 1.71, "bond_order": 0.5, "charge": -0.65, "hydrogen_bonds_accepted": 0, "angle_from_the_leaving_atom": 173}], "other_changing_bonds": [{"atoms": "C5–H18", "length_ang": 1.419, "bond_order": 0.36}, {"atoms": "F7–H18", "length_ang": 1.143, "bond_order": 0.42}]}, {"point": "the products' complex", "molecules": "SiH₃O₃F + CH₄ + F⁻ + 4 H₂O", "free_energy_at_25_C_kJ_per_mol": {"ωB97M-V": -85.6, "PBE0-D3(BJ)": -84.6, "r²SCAN-D4": -100.7, "LC-ωPBE-D3(BJ)": -77.0, "CCSD(T)": -84.3, "ωB97M-V in C-PCM": -93.1}, "energy_without_thermal_terms_by_ωB97M-V_kJ_per_mol": -158.2, "centre": "Si2", "centre's_charge": 1.98, "centre's_neighbours": [{"atoms": "Si2–C5", "group": "CH₄, which leaves", "length_ang": 4.209, "bond_order": 0, "charge": -0.67}, {"atoms": "Si2–O1", "group": "OH", "length_ang": 1.621, "bond_order": 0.79, "charge": -0.95, "hydrogen_bonds_accepted": 0}, {"atoms": "Si2–O3", "group": "OH", "length_ang": 1.62, "bond_order": 0.78, "charge": -0.94, "hydrogen_bonds_accepted": 1}, {"atoms": "Si2–O4", "group": "OH", "length_ang": 1.62, "bond_order": 0.79, "charge": -0.95, "hydrogen_bonds_accepted": 0}, {"atoms": "Si2–F6", "group": "F", "length_ang": 1.62, "bond_order": 0.6, "charge": -0.6, "hydrogen_bonds_accepted": 0}]}], "barrier": {"at_25_C_kJ_per_mol": {"ωB97M-V": 161.1, "PBE0-D3(BJ)": 160.8, "r²SCAN-D4": 142.8, "LC-ωPBE-D3(BJ)": 172.5, "CCSD(T)": 171.0, "ωB97M-V in C-PCM": 156.4}, "range_over_the_methods_kJ_per_mol": 29.7, "that_range_as_percent_of_ωB97M-V's_barrier": 18, "by_ωB97M-V_it_runs": "from the separate reactants to saddle 2", "its_parts_by_ωB97M-V_kJ_per_mol": {"energy_in_a_vacuum": 25.5, "the_continuum": 55.8, "zero_point_energy": 13.3, "thermal_enthalpy": -8.6, "minus_T_times_entropy": 75.2}, "the_same_rise_by_the_structures'_B3LYP-D4_kJ_per_mol": 184.0}, "rates": [{"celsius": 25, "barrier_by_ωB97M-V_kJ_per_mol": 161.1, "log10_of_the_rate_per_second_with_1_mol_per_L_of_etchant": {"ωB97M-V": -15.4, "PBE0-D3(BJ)": -15.4, "r²SCAN-D4": -12.2, "LC-ωPBE-D3(BJ)": -17.4, "CCSD(T)": -17.2, "ωB97M-V in C-PCM": -14.6}, "log10_of_the_dilute_rate_constant_from_the_separate_reactants_by_ωB97M-V_L_per_mol_s": -15.4}, {"celsius": 80, "barrier_by_ωB97M-V_kJ_per_mol": 174.3, "log10_of_the_rate_per_second_with_1_mol_per_L_of_etchant": {"ωB97M-V": -12.9, "PBE0-D3(BJ)": -12.9, "r²SCAN-D4": -10.2, "LC-ωPBE-D3(BJ)": -14.6, "CCSD(T)": -14.4, "ωB97M-V in C-PCM": -12.2}}], "another_path": {"mechanism": "direct: no adduct of the new group was found to lie on the path", "points": ["the reactants' complex", {"point": "saddle 3", "what": "Between the two ends of its descents, Si2–F6 forms, Si2–C5 breaks and H18 moves from F6 to C5.", "unstable_mode_per_cm": "1058i", "that_mode_mostly_changes": ["C5–H18", "F6–H18"], "free_energy_at_25_C_kJ_per_mol": {"ωB97M-V": 167.2, "PBE0-D3(BJ)": 166.7, "r²SCAN-D4": 149.8, "LC-ωPBE-D3(BJ)": 173.2, "CCSD(T)": 177.0, "ωB97M-V in C-PCM": 168.2}, "energy_without_thermal_terms_by_ωB97M-V_kJ_per_mol": 95.4, "centre": "Si2", "centre's_charge": 1.88, "centre's_neighbours": [{"atoms": "Si2–C5", "group": "CH₄, which leaves", "length_ang": 2.078, "bond_order": 0.42, "charge": -0.89}, {"atoms": "Si2–O1", "group": "OH", "length_ang": 1.681, "bond_order": 0.7, "charge": -0.93, "hydrogen_bonds_accepted": 0, "angle_from_the_leaving_atom": 113}, {"atoms": "Si2–O3", "group": "OH", "length_ang": 1.673, "bond_order": 0.71, "charge": -0.88, "hydrogen_bonds_accepted": 1, "angle_from_the_leaving_atom": 132}, {"atoms": "Si2–O4", "group": "OH", "length_ang": 1.713, "bond_order": 0.62, "charge": -0.95, "hydrogen_bonds_accepted": 0, "angle_from_the_leaving_atom": 85}, {"atoms": "Si2–F6", "group": "F", "length_ang": 1.718, "bond_order": 0.49, "charge": -0.65, "hydrogen_bonds_accepted": 0, "angle_from_the_leaving_atom": 83}], "other_changing_bonds": [{"atoms": "C5–H18", "length_ang": 1.336, "bond_order": 0.45}, {"atoms": "F6–H18", "length_ang": 2.534, "bond_order": 0}]}, "the products' complex"], "barrier_at_25_C_kJ_per_mol": {"ωB97M-V": 167.2, "PBE0-D3(BJ)": 166.7, "r²SCAN-D4": 149.8, "LC-ωPBE-D3(BJ)": 173.2, "CCSD(T)": 177.0, "ωB97M-V in C-PCM": 168.2}}, "net_reaction": {"about": "That bond's reaction with the neutral reagent, between separate molecules in the continuum with no explicit water, each at 1 mol/L but for water, which is pure. Against eight measured equilibria, ωB97M-V's net reactions are 28 kJ/mol (109%) too favourable for the four in which HF replaces a borate's OH, and 6 (47%) off on average for the rest. Against the NBS tables (Wagman et al., J. Phys. Chem. Ref. Data 11, Suppl. 2, 1982), ωB97M-V in SMD hydrates a lone HF 14 kJ/mol (43%) too weakly, and a water 4 kJ/mol (16%) too strongly, which by itself makes the side with HF too high.", "smiles": "C[Si](O)(O)O + F >> C + O[Si](O)(O)F", "free_energy_at_25_C_kJ_per_mol": {"ωB97M-V": -133.4, "PBE0-D3(BJ)": -126.5, "r²SCAN-D4": -139.9, "LC-ωPBE-D3(BJ)": -127.5, "CCSD(T)": -135.2, "ωB97M-V in C-PCM": -139.3}, "energy_without_thermal_terms_by_ωB97M-V_kJ_per_mol": -130.0}, "other_saddles_or_held_points": {"about": "These are the structures' own B3LYP-D4 energies, with no thermal terms, above the reactants' complex. None is on the paths above.", "list": [{"between": ["the reactants' complex", "an adduct"], "is_a_saddle": true, "energy_kJ_per_mol": 72.2, "changing_bonds_ang": ["Si–F 2.32", "O–H 1.38", "F–H 1.03"]}, {"between": ["the products' complex", "an adduct"], "is_a_saddle": true, "energy_kJ_per_mol": 190.3, "changing_bonds_ang": ["Si–C 2.21", "C–H 1.41"]}]}, "starts_in_the_search": 7617, "series": ["Si–CH₃, with OH or F on the centre, in which what changes is the number of F groups on the centre", "Si–CH₃, with OH or OSiH₃ on the centre, in which what changes is the number of OSiH₃ groups on the centre", "Si–CH₃, with OH or CH₃ on the centre, in which what changes is the number of CH₃ groups on the centre", "Si(OH)₃ bound to an organic group, in which what changes is the group that leaves", "Si(OH)₃ bound to a bridging C, in which what changes is the group that leaves", "Si(OH)₃–CH₃ with each etchant"], "structures_ang": {"the separate cluster": ["C -1.303 -0.130 0.599", "Si 0.368 -0.042 -0.171", "O 1.531 -0.867 0.659", "O 0.465 -0.794 -1.636", "O 0.737 1.563 -0.290", "H -1.301 0.343 1.595", "H -1.620 -1.178 0.714", "H -2.048 0.391 -0.025", "H 1.711 -0.606 1.575", "H -0.128 -0.497 -2.342", "H 1.587 1.818 -0.679"], "the reactants' complex": ["O 1.424 -0.031 -0.378", "Si 0.938 1.528 -0.650", "O -0.298 1.526 -1.739", "O 0.493 2.191 0.790", "C 2.311 2.557 -1.327", "F -1.083 0.777 2.410", "F -2.875 -0.126 1.296", "O -2.274 -0.306 -1.296", "O 0.936 -1.023 2.196", "O -0.243 -3.256 1.139", "O -0.085 -2.029 -1.345", "H 0.907 -0.773 -0.805", "H -1.056 0.906 -1.601", "H -0.112 1.686 1.386", "H 2.641 2.174 -2.305", "H 3.175 2.547 -0.644", "H 1.990 3.603 -1.456", "H 0.190 -0.420 2.413", "H -3.077 -0.318 -1.837", "H -2.573 -0.248 -0.356", "H -2.033 0.301 1.827", "H 1.251 -0.670 1.334", "H 0.198 -2.497 1.603", "H 0.353 -4.009 1.264", "H -0.165 -2.556 -0.514", "H -0.933 -1.536 -1.407"], "saddle 1": ["O -1.461 -0.391 -0.869", "Si -0.525 -1.607 -0.242", "O -1.353 -2.951 0.288", "O 0.078 -2.224 -1.710", "C 1.067 -1.162 0.608", "F -1.473 -0.856 1.724", "F -2.686 1.959 0.185", "O 1.347 2.071 -1.159", "O -0.470 2.642 0.782", "O -0.291 1.037 2.915", "O 1.264 -0.048 -2.917", "H -1.920 0.178 -0.228", "H -1.788 -2.730 1.129", "H -0.586 -2.569 -2.326", "H 1.152 -1.676 1.576", "H 1.931 -1.442 -0.013", "H 1.116 -0.080 0.798", "H -1.725 2.279 0.422", "H 1.301 1.278 -1.750", "H 2.229 2.031 -0.759", "H 0.180 2.369 0.083", "H -0.283 2.078 1.585", "H -0.742 0.246 2.471", "H 0.602 0.734 3.133", "H 0.877 -0.875 -2.539", "H 2.161 -0.290 -3.189"], "intermediate 1": ["O 0.733 -1.205 -1.021", "Si 0.842 0.421 -1.510", "O -0.453 0.806 -0.303", "O -0.169 0.960 -2.751", "C 2.055 1.595 -0.695", "F 2.045 -0.075 -2.715", "F -1.375 3.011 -0.254", "O 0.704 -1.918 1.628", "O -1.899 -2.707 1.660", "O -2.616 -0.894 -0.269", "O 0.299 0.756 2.327", "H 1.321 -1.780 -1.533", "H -1.226 0.189 -0.315", "H 0.236 0.861 -3.624", "H 2.680 1.028 0.016", "H 1.557 2.395 -0.128", "H 2.735 2.054 -1.430", "H -0.965 2.051 -0.290", "H 0.653 -1.026 2.039", "H 0.749 -1.707 0.662", "H -0.938 -2.454 1.722", "H -2.269 -2.509 2.533", "H -3.418 -0.427 0.011", "H -2.432 -1.547 0.454", "H 1.106 1.285 2.413", "H 0.044 0.837 1.372"], "saddle 2": ["O 1.751 -0.350 -0.818", "Si 0.538 0.677 -1.356", "O 0.500 1.027 -2.994", "O -0.576 1.284 -0.277", "C -0.879 -0.914 -1.976", "F 1.556 2.016 -1.051", "F -0.009 -2.110 0.094", "O -1.020 -1.066 2.414", "O 0.416 1.328 2.340", "O 2.963 0.475 1.527", "O -2.849 0.012 0.645", "H 1.450 -1.241 -0.568", "H 1.079 1.773 -3.214", "H -1.408 0.787 -0.100", "H -1.493 -0.091 -2.367", "H -1.663 -1.587 -1.576", "H -0.411 -1.437 -2.822", "H -0.383 -1.442 -0.755", "H -0.486 -0.242 2.508", "H -0.606 -1.525 1.652", "H 0.061 1.454 1.431", "H 1.347 1.051 2.180", "H 3.260 -0.334 1.971", "H 2.600 0.169 0.661", "H -2.317 -0.386 1.377", "H -3.418 0.668 1.074"], "the products' complex": ["O -0.482 2.399 0.195", "Si -1.586 1.592 -0.675", "O -1.951 0.134 -0.072", "O -1.185 1.519 -2.244", "C 2.281 0.087 0.030", "F -2.941 2.479 -0.688", "F -1.106 -0.701 2.120", "O -0.797 -2.130 -1.307", "O 0.076 1.527 2.646", "O 0.508 -0.421 -2.976", "O 0.310 -2.692 1.187", "H -0.279 2.126 1.136", "H -1.628 -0.181 0.847", "H -0.518 0.836 -2.534", "H 2.691 0.385 1.005", "H 2.763 -0.843 -0.304", "H 1.200 -0.076 0.122", "H 2.468 0.883 -0.706", "H -1.339 -1.384 -0.970", "H -0.315 -2.425 -0.498", "H -0.416 1.989 3.341", "H -0.367 0.635 2.552", "H 1.406 -0.243 -2.656", "H 0.155 -1.131 -2.379", "H -0.190 -1.931 1.594", "H 1.242 -2.433 1.236"], "saddle 3": ["O -0.607 -1.851 2.496", "Si -0.159 -1.096 1.063", "O -0.899 0.377 0.774", "O -1.257 -1.977 0.087", "C 1.304 -2.138 0.018", "F 1.191 -0.337 1.806", "F 1.152 -0.108 -1.477", "O 0.359 2.734 1.420", "O -2.850 0.935 -0.989", "O -1.018 0.390 -3.053", "O 2.050 2.267 -0.671", "H -0.101 -1.556 3.267", "H -0.445 1.194 1.092", "H -2.182 -1.751 0.260", "H 1.084 -2.771 -0.852", "H 1.071 -2.787 0.884", "H 2.377 -1.930 0.120", "H 1.066 -0.999 -0.637", "H -0.207 3.484 1.183", "H 1.007 2.654 0.675", "H -2.170 0.705 -0.302", "H -3.539 0.261 -0.894", "H -1.725 0.575 -2.398", "H -0.231 0.196 -2.500", "H 2.975 2.156 -0.407", "H 1.756 1.371 -0.967"]}, "run_times": ["search by a learned potential (OrbMol-v2) plus a model of solvation (26 atoms): 1,074 s on 32 vCPUs (AMD EPYC).", "convergence of saddles, with the descents to their ends, by B3LYP-D4 in C-PCM water, in PySCF, 5 runs (26 atoms): 428 to 1,359 s each on 8 vCPUs (AMD EPYC).", "relaxation of the lowest candidates by B3LYP-D4 in C-PCM water, in PySCF, 4 runs (26 atoms): 287 to 484 s each on 8 vCPUs (AMD EPYC, Intel Xeon).", "vibrations by B3LYP-D4 in C-PCM water, in PySCF, 7 runs (26 atoms): 474 to 798 s each on 16 vCPUs (AMD EPYC, Intel Xeon).", "def2-TZVPD single points in PySCF, in four functionals in SMD water, and in ωB97M-V also in C-PCM and a vacuum, 15 runs (2 to 26 atoms): 11 to 1,455 s each on 4 vCPUs (AMD EPYC, Intel Xeon).", "search by a learned potential (OrbMol-v2) plus a model of solvation, 3 runs (11 to 15 atoms): 84 to 422 s each on 16 vCPUs (AMD EPYC).", "relaxation of the lowest candidates by B3LYP-D4 in C-PCM water, in PySCF, 6 runs (2 to 15 atoms): 12 to 178 s each on 4 vCPUs (AMD EPYC, Intel Xeon).", "vibrations by B3LYP-D4 in C-PCM water, in PySCF, 6 runs (2 to 15 atoms): 7 to 337 s each on 4 vCPUs (AMD EPYC, Intel Xeon).", "search by a learned potential (OrbMol-v2) plus a model of solvation, 3 runs (2 to 8 atoms): 11 to 142 s each on 4 vCPUs (AMD EPYC)."]}